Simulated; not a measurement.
{"formula": "AlPO4", "space_group": "P3_121", "property": "Pockels effect", "method": {"name": "r²SCAN perturbation theory for χ⁽²⁾, the Raman tensors, the Born charges and the vibrations at Γ, in a clamped cell at 0 K and at low optical frequency", "program": "The DFT code, with our own scripts for combining those by Veithen, Gonze and Ghosez's formula", "known_error": "In our tests on ten bulk crystals with gaps over 1.5 eV in r²SCAN, a main entry was typically 16% from the measured one and 0.6 to 1.3 times it, but three or four times off against films of AlN and GaN, and other entries were rougher."}, "notes": ["r is in Voigt's notation, with x along a and z along c. Symmetry gives the entries that aren't listed, and all change sign in the inverted crystal.", "Each largest value is over all polarisations of the light and directions of the field. The field's sense, which isn't given, is the one that makes r positive, and its parts' signs follow that.", "A field E changes the refractive index n by −n³rE/2.", "The remaining notes are on the crystal's structure and ground state.", "The gap in r²SCAN is typically 20 to 30% too narrow, by our tests."], "structure": {"cell": {"a": 4.952, "c": 10.972}, "sites": [["Al", "3a", 0.4658, 0, "1/3"], ["P", "3b", 0.4659, 0, "5/6"], ["O", "6c", 0.1229, 0.7069, 0.2694], ["O", "6c", 0.1557, 0.7413, 0.7833]], "relaxed_in": "r²SCAN", "starting_structure": "a measured one from the Crystallography Open Database"}, "values": {"largest_r_pm_per_V": 0.29, "largest_n3r_pm_per_V": 1.01, "largest_n3r_over_the_permittivity_along_the_field_pm_per_V": 0.22, "of_the_largest_r": {"light_polarised": "at θ = 84° from z and φ = 30° from x", "field": "along b", "electrons_part_pm_per_V": 0.25, "ions_part_pm_per_V": 0.04, "clamped_permittivity_along_the_field": 4.49, "vibrations_that_give_most": [{"frequency_cm-1": 1098, "part_pm_per_V": -0.1, "kinetic_energy": "68% on O and 31% on P"}, {"frequency_cm-1": 109, "part_pm_per_V": 0.08, "kinetic_energy": "80% on O and 16% on P"}, {"frequency_cm-1": 370, "part_pm_per_V": 0.06, "kinetic_energy": "51% on O and 47% on Al"}]}, "r_pm_per_V": {"r11": -0.28, "r41": -0.03}, "electrons_parts_pm_per_V": {"r11": -0.25, "r41": 0.0}, "ions_parts_pm_per_V": {"r11": -0.03, "r41": -0.03}, "refractive_indices_for_light_polarised": {"across c": 1.521, "along c": 1.529}}, "measured": ["Measured: refractive index 1.5161 (berlinite, single crystal, at 1000 nm, in the basal plane).", "Measured: refractive index 1.5285 (berlinite, single crystal, at 1000 nm, along c).", "Measured: refractive index 1.519 (berlinite, at 589 nm, in the basal plane).", "Measured: refractive index 1.53 (quartz type, at 589 nm, along c).", "Measured: refractive index 1.5034 (at 2000 nm, in the basal plane, minimum deviation in a prism).", "Measured: refractive index 1.53 (berlinite, single crystal, at 589 nm, along c, synthetic)."], "ground_state": {"method": "r²SCAN", "program": "dft", "energy_above_hull_meV_per_atom": 0, "magnetic_order": "none"}, "notes_on_the_results": {"notes": ["The electrons' response keeps r²SCAN's own gap, which is about 6.5 eV on its k-mesh, though a mesh can miss the band edges. The cell is clamped, as above its acoustic resonances, so the part that a piezoelectric strain adds is left out.", "The product n³r is largest for about the same light and field as r.", "The ratio of n³r to the clamped permittivity along the field is largest for about the same light and field as r."]}, "run_times": {"this_property": ["r²SCAN DFPT Raman tensors and χ⁽²⁾ with their ground state (18 atoms, 32 k-points, further k-points of its own for the field's response): 47 s on 16 vCPUs (Intel Xeon).", "r²SCAN DFPT Γ-point phonons, permittivity and Born charges with their ground state (18 atoms, 75 k-points, further k-points of its own for the field's response): 34 s on 16 vCPUs (AMD EPYC).", "Together these used 22 vCPU-minutes."]}}